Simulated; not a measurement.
{"formula": "MnGeF6", "space_group": "Fm-3m", "property": "refractive index and optical absorption", "method": {"name": "r²SCAN+U by independent particles, moved to HSE06's gap, without excitons, local fields, phonons or spin–orbit coupling", "program": "dft", "known_error": "We have no test on magnets, and in our tests on 54 other crystals with direct gaps over 1.2 eV, it missed the refractive index measured below the gap by 3% on average."}, "notes": ["In a magnet one shift for all transitions is crude, and those within an ion's own shell, which colour many such crystals, are missing. Its magnetic order, with its orbitals, has less symmetry than the given structure, and so adds to any difference between polarisations. Domains, or warmth, would average that part out.", "The onsets share the error of HSE06's gap. We have no test on such salts of divalent manganese, and in our tests on ten ionic halides without moments, to which it gave 4 to 6 eV, HSE06 was 1.1 to 2.6 eV narrower than the measured band gap.", "The remaining notes are on the crystal's structure and ground state.", "In our tests on five chlorides and bromides, the gap in r²SCAN with a U was up to 1.5 eV too narrow. We have tested no fluoride, whose gap may be several eV too narrow.", "r²SCAN+U can choose the wrong magnetic order, or give one to a crystal that really has none."], "caution": "The crystal's structure or ground state is in some doubt; see the notes after the results.", "structure": {"cell": {"a": 7.803}, "sites": [["Mn", "4a", 0, 0, 0], ["Ge", "4b", 0.5, 0.5, 0.5], ["F", "24e", 0.2696, 0, 0]], "relaxed_in": "r²SCAN+U (U = 1.7 eV on Mn)", "starting_structure": "a calculated one, made by putting other elements into a structure from the Materials Project or the Crystallography Open Database and relaxing it with the learned potential PET-OMat"}, "values": {"refractive_index_at_long_wavelengths": 1.41, "electronic_permittivity": 1.98, "refractive_index_at_589_nm": 1.41, "abbe_number": 67, "onset_of_direct_absorption_at_1_per_μm_eV": 5.71, "onset_above_band_gap_eV": 0.76, "onset_of_direct_absorption_at_10_per_μm_eV": 6.52, "direct_absorption_at_589_nm_per_μm": 0, "efficiency_of_an_ideal_solar_cell_0.5_μm_thick_by_direct_absorption_percent": 0.0}, "ground_state": {"method": "r²SCAN+U", "program": "dft", "energy_above_hull_meV_per_atom": 17, "magnetic_order": "antiferromagnetic"}, "notes_on_the_results": {"notes": ["Every transition is moved up by 1.08 eV, which makes the least direct gap 4.95 eV, as in HSE06. That is also its band gap.", "The transition across r²SCAN+U's least direct gap is forbidden or nearly so: its Kane energy 2|p|²/m is under 0.01 eV. No transition at that point up to 3.0 eV higher has a mean Kane energy of 1 eV.", "Direct absorption that is under 1 per μm, but can still matter in a thick piece, begins at the least direct gap of 4.95 eV.", "Some polarisation reaches 1 per μm at 5.62 eV, and at 5.91 eV all of them do, a spread of 0.28 eV.", "Up to 12 eV, the mean ε₂, smoothed, has peaks of 0.88 at 7.1 eV and 1.3 at 9.9 eV.", "The remaining notes are on the crystal's structure and ground state.", "The crystal lies 17 meV per atom above another structure of this formula, one built by analogy with a form of MnSnF₆, in space group R-3."]}, "run_times": {"this_property": ["HSE06 single point with band energies (16 atoms, 32 k-points, bands at 1 k-point, spin-polarised): 23 s on 16 vCPUs (AMD EPYC).", "r²SCAN+U single point with independent-particle optics (16 atoms, 216 k-points, 61 empty bands, spin-polarised): 20 min on 4 vCPUs (Intel Xeon 6975P-C).", "r²SCAN+U single point with independent-particle optics (16 atoms, 216 k-points, 1 k-point for the optics, 39 empty bands, spin-polarised): 21 s on 16 vCPUs (AMD EPYC).", "Together these used 93 vCPU-minutes."]}}